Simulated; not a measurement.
{"formula": "PdSc6Se3S2", "space_group": "C2/m", "property": "band gap", "method": {"name": "HSE06, without phonons or spin–orbit coupling", "program": "dft", "known_error": "In our tests HSE06 closed several narrow gaps, of up to 0.3 eV, and an optical one of 0.75 eV. A zero can also be false where the real crystal has a lower symmetry."}, "notes": ["The calculation keeps the crystal's symmetry, so it could miss a gap that needs orbitals or charges to order, or atoms to pair."], "structure": {"cell": {"a": 16.65, "b": 3.75, "c": 7.695, "beta": 103.34}, "sites": [["Pd", "2a", 0, 0, 0], ["Sc", "4i", 0.1661, 0, 0.0993], ["Sc", "4i", 0.1719, 0, 0.5717], ["Sc", "4i", 0.4956, 0, 0.7578], ["Se", "2c", 0, 0, 0.5], ["Se", "4i", 0.3326, 0, 0.1679], ["S", "4i", 0.3318, 0, 0.6635]], "relaxed_in": "r²SCAN", "starting_structure": "a calculated one from the Alexandria database"}, "values": {"band_gap_eV": 0.0}, "ground_state": {"method": "r²SCAN", "program": "dft", "energy_above_hull_meV_per_atom": 75, "band_gap_eV": 0.0, "magnetic_order": "none"}, "run_times": {"this_property": ["HSE06 single point with band energies (12 atoms, 80 k-points, bands at 14 k-points): 28 s on 16 vCPUs (AMD EPYC).", "HSE06 single point (12 atoms, 80 k-points): 30 s on 16 vCPUs (AMD EPYC).", "Together these used 15 vCPU-minutes."]}}